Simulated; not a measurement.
{"formula": "Y2GaSbO7", "space_group": "Imma", "property": "large polarons", "method": {"name": "r²SCAN, by Fröhlich's model and Feynman's solution of it, from the band masses, the Born charges and the vibrations at Γ", "program": "dft", "known_error": "In our tests on six simple semiconductors and halides, the electrons' coupling lay within 20% of the value that follows from measurements in five (listed by Devreese, arXiv:cond-mat/0004497) and was half of it in CuCl (whose measured phonon we took from memory), and holes, edges of d or f bands and compounds of Pb, Bi or Po weren't tested."}, "notes": ["Spin–orbit coupling is left out. Where an edge is made of the levels of Sb, other than s levels, it can change that carrier's mass severalfold, and the other values change with the mass.", "Masses are in electron masses, at the polar phonons' energy from each band edge, and α is the Fröhlich coupling. The model leaves out short-range forces, which can trap a carrier whatever its α.", "Here k is in the reciprocal vectors of the cell that is given.", "The remaining notes are on the crystal's structure and ground state.", "The gap in r²SCAN is typically 20 to 30% too narrow, by our tests."], "values": {"electron_frohlich_coupling": 1.92, "electron_polaron_binding_meV": 120, "electron_polaron_mass_m_e": 0.57, "hole_frohlich_coupling": 3.49, "hole_polaron_binding_meV": 223, "hole_polaron_mass_m_e": 3.0, "mean_longitudinal_polar_phonon_meV": 61}, "structure": {"cell": {"a": 7.149, "b": 7.274, "c": 10.174}, "sites": [["Y", "4a", 0, 0, 0], ["Y", "4c", 0.25, 0.25, 0.25], ["Ga", "4d", 0.25, 0.25, 0.75], ["Sb", "4b", 0, 0, 0.5], ["O", "4e", 0, 0.25, 0.1263], ["O", "4e", 0, 0.25, 0.4194], ["O", "4e", 0, 0.25, 0.8331], ["O", "16j", 0.2046, 0.0391, 0.6257]], "relaxed_in": "r²SCAN", "starting_structure": "a guess, made by putting other elements into another crystal's structure, and relaxing or resizing it with learned potentials"}, "ground_state": {"method": "r²SCAN", "program": "dft", "energy_above_hull_meV_per_atom": 2, "magnetic_order": "none"}, "notes_on_the_results": {"notes": ["ε∞ is 4.04 and ε₀ is 19.7, and 1/ε∞ − 1/ε₀, as a mean over directions, is 0.195. The longitudinal polar modes that screen most lie between 32 and 91 meV.", "Electrons, at Γ: the conductivity mass is 0.39, and α uses ⟨√m⟩² = 0.39. Summed over the polar modes, α is 1.92, and with a mean phonon of 61 meV the length √(ħ/2mω) is 12.6 Å. The polaron is bound by 120 meV, and its mass is 0.57.", "Holes, at Γ: the conductivity mass is 1.1, and α uses ⟨√m⟩² = 1.3. Summed over the polar modes, α is 3.49, and with a mean phonon of 61 meV the length √(ħ/2mω) is 7.0 Å. The polaron is bound by 223 meV, and its mass is 3.0. With the band's anisotropy, the coupling is taken to add to the polaron's mass as α = 4.12 would in a round band. By direction and band, the masses run from about 0.58 to 3.3 or more, so one mass stands for them only roughly. Another valley at a point near k = (0.61, 0, 0), 0.05 eV further from the gap, is left out."]}, "run_times": {"this_property": ["r²SCAN DFPT Γ-point phonons, permittivity and Born charges with their ground state (22 atoms, 48 k-points, further k-points of its own for the field's response): 58 s on 16 vCPUs (AMD EPYC).", "r²SCAN single point with band energies (22 atoms, 48 k-points, bands at 56 k-points): 14 s on 16 vCPUs (AMD EPYC).", "r²SCAN single point with band energies, 3 runs (22 atoms, 48 k-points): from 12 s (bands at 10 k-points) to 15 s (bands at 7 k-points) on 4 vCPUs (Intel Xeon), summing to 40 s.", "Together these used 22 vCPU-minutes."]}}